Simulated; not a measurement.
{"formula": "NaAs", "space_group": "P2_12_12_1", "property": "vacancy", "of": {"defect": "As vacancy", "site": ["As", "4a", 0.1536, 0.1699, 0.1268], "charge": 0}, "method": {"name": "r²SCAN supercell, relaxed in a fixed cell", "program": "dft", "known_error": "In 25 pure metals the vacancy's energy was 0.3 eV from the measured one on average and up to 1.1 eV off, and five vacancies other than O's in compounds with a gap were 0.2 to 1.1 eV too low; no alloy or metallic compound was checked, and of magnetic compounds only two oxides, whose O vacancies were 0.3 and 0.9 eV too high."}, "notes": ["It is in a supercell of 64 atoms that repeats every 12.2 Å.", "In the compound the chemical potential of As is at most its element's, and wherever it is lower, the vacancy costs less by as much.", "Only the neutral defect was calculated, though in a crystal with a gap a charged one may cost less.", "An element's sites are numbered in the order in which the structure lists them."], "values": {"formation_energy_with_its_atom_put_in_its_element_eV": 1.35, "the_same_with_no_atom_moved_eV": 1.56, "element_as": "black As (space group Cmce, not its usual form)", "change_of_net_moment_muB": 1.0}, "structure": {"cell": {"a": 5.906, "b": 6.24, "c": 10.468}, "sites": [["Na", "4a", 0.1133, 0.1003, 0.4225], ["Na", "4a", 0.1534, 0.3386, 0.7937], ["As", "4a", 0.1153, 0.5379, 0.5392], ["As", "4a", 0.1536, 0.1699, 0.1268]], "relaxed_in": "r²SCAN", "starting_structure": "a calculated one from the Materials Project"}, "ground_state": {"method": "r²SCAN", "program": "dft", "energy_above_hull_meV_per_atom": 0, "magnetic_order": "none"}, "notes_on_the_results": {"notes": ["Of the sites that DFT relaxed, the cheapest is As2.", "Relaxing moves the nearest atoms: 2 As by 0.13 Å inwards on average. The only distance that shortens by 0.4 Å or more, to under 3.6 Å, is As–Na, from 3.72 to 3.32 Å.", "The crystal's gap in r²SCAN is 0.87 eV, and the vacancy leaves 1.0 empty states in it, about 0.5 eV above the valence band.", "A learned potential (PET-OMat) gave DFT its first guesses, and found no other low minimum by pushing the atoms around this vacancy. Also relaxed: As1 from the undistorted crystal, 0.23 eV higher (its largest move is As's 0.49 Å and its shortest new contact is As–Na at 3.19 Å).", "The remaining notes are on the crystal's structure and ground state.", "At its size, the gap in r²SCAN is typically 20 to 40% too narrow, by our tests, and can be under half the real one."]}, "run_times": {"this_property": ["The learned potential PET-OMat, relaxations of a supercell with a vacancy (63 atoms, 2 defect positions): 65 s on 16 vCPUs (Intel Xeon).", "r²SCAN relaxation in a fixed cell, 7 runs (9 k-points): from 38 s (63 atoms, 7 steps) to 2.1 min (63 atoms, spin-polarised, 5 steps) on 16 vCPUs, summing to 8.5 min.", "r²SCAN single point, 9 runs (63 atoms, spin-polarised): from 51 s (9 k-points) to 1.9 min (3×3×3 k-mesh) on 16 vCPUs, summing to 9.7 min.", "r²SCAN single point, 2 runs (16 atoms): 13 s (36 k-points) and 24 s (108 k-points) on 4 vCPUs.", "Together these used 5.2 vCPU-hours.", "Its runs, timed or not, include those on the perfect crystal, but not any shared ones behind its element's energy."]}}